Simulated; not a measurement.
{"formula": "FeSn2F6", "space_group": "P-1", "property": "band gap and magnetic moments under pressure", "method": {"name": "r²SCAN+U+rVV10 (U = 2.5 eV on Fe), from cells of slightly less and more volume with the shape and atoms relaxed, at 0 K", "program": "dft", "known_error": "In our tests of r²SCAN on nine mostly stiff crystals without moments, the gap's dE/d ln V was on average 1.0 eV from the measured one and its dE/dP 7 meV per GPa, though a soft crystal's error per GPa can be many times that, and those tests say nothing of a magnet's slopes."}, "notes": ["Its molecules, chains or layers are only weakly bound to one another, so the modulus, and any slope per GPa, is rough.", "The slopes leave out spin–orbit coupling, which can change them.", "The remaining notes are on the crystal's structure and ground state.", "In our tests on five chlorides and bromides, the gap in r²SCAN with a U was up to 1.5 eV too narrow. We have tested no fluoride, whose gap may be several eV too narrow.", "r²SCAN+U+rVV10 can choose the wrong magnetic order, or give one to a crystal that really has none."], "structure": {"cell": {"a": 4.205, "b": 5.938, "c": 5.981, "alpha": 61.4, "beta": 90.04, "gamma": 89.73}, "sites": [["Fe", "1a", 0, 0, 0], ["Sn", "2i", 0.1612, 0.3372, 0.3306], ["F", "2i", 0.2021, 0.3699, 0.8879], ["F", "2i", 0.2054, 0.8896, 0.7634], ["F", "2i", 0.2007, 0.7378, 0.3666]], "relaxed_in": "r²SCAN+U+rVV10 (U = 2.5 eV on Fe)", "starting_structure": "a calculated one from the Alexandria database"}, "values": {"gap_slope_with_pressure_meV_per_GPa": -57.8, "gap_slope_with_log_volume_eV": 1.48, "least_direct_gap_slope_with_log_volume_eV": 1.4, "log_moment_slope_with_log_volume": 0.0, "hydrostatic_bulk_modulus_GPa": 25.7}, "ground_state": {"method": "r²SCAN+U+rVV10", "program": "dft", "energy_above_hull_meV_per_atom": 85, "band_gap_eV": 3.26, "band_gap_with_spin_orbit_eV": 3.24, "magnetic_order": "antiferromagnetic"}, "notes_on_the_results": {"notes": ["With 2% less and more volume (steps of 0.02 in ln V), and the shape and atoms relaxed, in the same magnetic order, the pressure changes by +0.57 and −0.46 GPa, which is a bulk modulus of 25.7 GPa. Each 1% of volume changes a by 0.73%, b by 0.15% and c by 0.11%, and the angles too.", "The r²SCAN+U+rVV10 gap changes by −30 meV when squeezed and by +29 meV when stretched, so dE/d ln V is 1.48 eV and dE/dP is −57.8 meV per GPa.", "The least direct gap changes by −28 meV when squeezed and by +28 meV when stretched, so its dE/d ln V is 1.40 eV and its dE/dP is −54.5 meV per GPa.", "The integral of the spin density's size, which is 0.45 μB per atom, changes by −0.01% when squeezed and by +0.01% when stretched, so d ln m/d ln V is 0.00.", "The remaining notes are on the crystal's structure and ground state.", "Another structure of this formula, one from Alexandria in space group P2_1/c, lies 34 meV per atom below the crystal."]}, "run_times": {"this_property": ["r²SCAN+U+rVV10 relaxation in a fixed cell, 9 runs (18 atoms, 150 k-points, spin-polarised): from 24 s (1 step) to 4.7 min (5 steps) on 16 vCPUs, summing to 22 min.", "r²SCAN+U+rVV10 single point with band energies, 3 runs (18 atoms, 150 k-points, bands at 73 k-points, spin-polarised): 19 to 52 s each on 16 vCPUs, summing to 1.9 min.", "Together these used 6.3 vCPU-hours."]}}